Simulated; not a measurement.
{"formula": "CuAuSb", "space_group": "F-43m", "property": "Mössbauer parameters", "of": {"nucleus": "121Sb"}, "method": {"name": "r²SCAN", "program": "dft", "known_error": "In our tests its isomer shifts missed 16 measured ones by 0.5 mm/s on average, and its quadrupole couplings missed 83 measured ones of various elements, three of them Sb's, by 10% in the median."}, "notes": ["The parameters are for atoms at rest. Velocities are for the γ ray of 37.13 keV.", "The isomer shift is against InSb, from the density at the nucleus by a straight line that is fitted to the measured shifts of 16 sites. In our tests that line put InSb itself at +0.47 mm/s, and not at zero. How well it ranks similar crystals hasn't been tested.", "The values leave out spin–orbit coupling."], "values": {"sites": {"Sb": {"isomer_shift_mm_per_s": -1.39, "quadrupole_coupling_mm_per_s": 0}}}, "structure": {"cell": {"a": 6.154}, "sites": [["Cu", "4a", 0, 0, 0], ["Au", "4c", 0.25, 0.25, 0.25], ["Sb", "4d", 0.75, 0.75, 0.75]], "relaxed_in": "r²SCAN", "starting_structure": "a calculated one from the Alexandria database"}, "ground_state": {"method": "r²SCAN", "program": "dft", "energy_above_hull_meV_per_atom": 78, "magnetic_order": "none"}, "notes_on_the_results": {"notes": ["By Löwdin's projections, Sb's valence shell holds 1.81 s and 3.67 p electrons. These counts move charge from anions to cations, so they compare only between sites with like neighbours, and to about 0.03 electron. In a few test crystals an s electron was worth about −19 mm/s of shift, and a p electron +1."]}, "run_times": {"this_property": ["r²SCAN single point with electric field gradients, 2 runs (3 atoms): 14 s (19×19×19 k-mesh) and 33 s (26×26×26 k-mesh) on 4 vCPUs (Intel Xeon).", "r²SCAN single point (3 atoms, 15×15×15 k-mesh): 15 s on 4 vCPUs (Intel Xeon).", "Together these used 4.1 vCPU-minutes."]}}